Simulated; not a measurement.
{"formula": "ZnAl2SeS3", "space_group": "P1", "property": "surface energy and band edges", "of": {"face": "(0 0 1)", "terminations": ["half a plane of Al, with 2 S at 1.25 Å beneath it as cut", "half a plane of Al, with Se at 1.24 Å beneath it as cut"]}, "method": {"name": "r²SCAN on a slab, with HSE06 for the band edges that are marked so", "program": "dft", "known_error": "In our tests on ten faces, ionisation energies were on average 0.4 eV off in HSE06 and 0.8 in r²SCAN, and up to 1.1 and 1.7 too low (MgO), and seven faces' affinities 0.3 and 0.4 eV off on average, and up to 0.9 and 1.2; the surface energy is untested."}, "notes": ["The band edges are the crystal's own, and leave out the face's states in the gap, which either side may hold.", "The cut leaves half of one plane on each side, and a face that ends in a whole plane can have very different values.", "The cut breaks 5.2 Al–S (2.26 Å) and 1.7 Al–Se (2.38 Å) bonds per nm², for the two new faces together.", "The slab's two sides differ, so its energy and stress are their means, and any pair of numbers is in the order of the terminations.", "The slab is bare and stoichiometric. A learned potential (PET-OMat) chose its cut and starting positions, from which r²SCAN relaxed it, with its middle held. A reconstruction may have been missed.", "The remaining notes are on the crystal's structure and ground state.", "The gap in r²SCAN is typically 20 to 30% too narrow, by our tests."], "caution": "Some of these results are doubtful; see the notes after them.", "structure": {"cell": {"a": 5.372, "b": 5.39, "c": 6.426, "alpha": 113.88, "beta": 114.01, "gamma": 90.69}, "sites": [["Zn", "1a", 0, 0, 0], ["Al", "1a", 0.5086, 0.491, 0.0001], ["Al", "1a", 0.7641, 0.2562, 0.5094], ["Se", "1a", 0.3849, 0.8654, 0.2738], ["S", "1a", 0.1333, 0.1308, 0.7469], ["S", "1a", 0.6261, 0.6108, 0.747], ["S", "1a", 0.875, 0.3784, 0.2555]], "relaxed_in": "r²SCAN", "starting_structure": "a calculated one from the Open Quantum Materials Database", "slab": {"atoms": 56, "thickness_A": 21.0, "surface_cell": {"a": 5.37, "b": 10.78, "gamma": 90.7}}}, "values": {"mean_surface_energy_J_per_m2": 0.87, "ionisation_energy_eV": [7.03, 6.85], "electron_affinity_eV": [3.69, 3.51], "ionisation_energy_hse06_eV": [7.43, 7.25], "electron_affinity_hse06_eV": [3.55, 3.37], "filled_surface_states_above_valence_top_eV": 0.55, "empty_surface_states_below_conduction_bottom_eV": 0.6, "mean_tensile_surface_stress_averaged_over_directions_N_per_m": -0.4, "outer_atoms_move_out_from_slab_middle_A": [{"Al": -1.73}, {"Al": -1.61}]}, "ground_state": {"method": "r²SCAN", "program": "dft", "energy_above_hull_meV_per_atom": 8, "magnetic_order": "none"}, "notes_on_the_results": {"notes": ["Relaxing forms new Al–S bonds of 2.33 Å in place of severed ones.", "It moves Al atoms by up to 2.5 Å, so the values are of a face that has rearranged, and may no longer end as it was cut."]}, "run_times": {"this_property": ["The learned potential PET-OMat, first guess at the structure, which DFT may not use (7 atoms): 7 s on 4 vCPUs (AMD EPYC).", "The learned potential PET-OMat, screening and relaxations of candidate slabs, 6 runs (at most 128 atoms): from 50 s (1 face) to 3.7 min (14 faces) on 16 vCPUs, summing to 8.5 min.", "r²SCAN single point, 25 runs: from 8 s (42 atoms, 6 k-points, cell with vacuum) to 4.2 min (56 atoms, 66 k-points, cell with vacuum) on 16 vCPUs, summing to 24 min.", "r²SCAN single point, 7 runs: from 14 s (7 atoms, 96 k-points) to 28 s (14 atoms, 56 k-points) on 4 vCPUs (Intel Xeon), summing to 2.4 min.", "r²SCAN relaxation in a fixed cell, 4 runs (6 k-points, cell with vacuum): from 37 s (42 atoms, 7 steps) to 2.1 min (84 atoms, 8 steps) on 16 vCPUs (Intel Xeon), summing to 4.8 min.", "r²SCAN single point with band energies, 2 runs (8 k-points, cell with vacuum): 69 s (84 atoms, bands at 17 k-points) and 1.7 min (56 atoms, bands at 22 k-points) on 16 vCPUs.", "r²SCAN single point with band energies, 2 runs (7 atoms, bands at 1 k-point): 8 s (45 k-points) and 11 s (4×4×4 k-mesh) on 4 vCPUs (Intel Xeon).", "HSE06 single point with band energies (7 atoms, 45 k-points, bands at 3 k-points): 14 s on 16 vCPUs (Intel Xeon).", "HSE06 single point, 2 runs (cell with vacuum): 56 s (56 atoms, 2 k-points) and 2.8 min (42 atoms, 6 k-points) on 16 vCPUs (Intel Xeon).", "Together these used 12 vCPU-hours.", "These runs were for 7 cuts of its faces together."]}}